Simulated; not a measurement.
{"formula": "Pd3GaSn2", "space_group": "Cmcm", "property": "orbital make-up of the electronic states", "method": {"name": "r²SCAN, with Löwdin's projections of the states", "program": "our DFT code", "known_error": "In our tests on 61 crystals, our DFT code and VASP agreed within 0.05 eV on a centre and 1 point on a share nine times in ten, but another choice of orbitals often changes a share by 10 to 60% of itself, and typically moves a centre by 0.1 eV, or by 0.3 for an early metal's d and 0.7 for a metal's p."}, "notes": ["Our DFT code projects the states on free atoms' orbitals, made orthogonal by Löwdin's method, and our own script averages over energy, so counts and shares are approximate.", "A shell's centre is the mean energy of the middle 80% of its filled states, over all its element's atoms, and its marks are the means around their 10% and 90% points. Its count includes its share of the bonds, so a formally empty shell has one too.", "Energies are from the Fermi level, and states are counted down to −12 eV, or −17 for Ga 4s, Ga 4p, Sn 5s and Sn 5p. A shell may have gaps between its marks, so its centre is a mean and needn't be a level. Weight in a distant band can pull a mark far out, and the centre too.", "Densities of states are of both spins, and are converged to about 5%, except beside narrow peaks and in dips. Those at the Fermi level are averaged over about 0.1 eV, so beside a steep edge they take in its tail.", "The rest of the states lies in shells that aren't named, such as most elements' outer s, or in no orbital, as between the atoms. Most metals' empty p shells aren't projected on, so their neighbours' counts and shares take in part of that weight.", "These states are calculated without spin–orbit coupling, which would split Sn 5p."], "values": {"filled_shells": {"Pd 4d": {"electrons_per_atom": 9.3, "centre_eV": -3.55, "lower_mark_eV": -5.2, "upper_mark_eV": -2.2}, "Ga 4s": {"electrons_per_atom": 1.3, "centre_eV": -6.48, "lower_mark_eV": -8.3, "upper_mark_eV": -1.7}, "Ga 4p": {"electrons_per_atom": 1.9, "centre_eV": -3.38, "lower_mark_eV": -6.9, "upper_mark_eV": -0.6}, "Sn 5s": {"electrons_per_atom": 1.5, "centre_eV": -7.34, "lower_mark_eV": -9.5, "upper_mark_eV": -2.0}, "Sn 5p": {"electrons_per_atom": 2.4, "centre_eV": -3.2, "lower_mark_eV": -6.5, "upper_mark_eV": -0.5}}, "states_at_the_fermi_level_per_eV_per_atom": 0.34, "mean_states_per_eV_per_atom_in_ranges_from_the_fermi_level": {"−1.5 to 0 eV": 0.38, "−0.3 to 0 eV": 0.4, "0 to 0.3 eV": 0.31, "0 to 1.5 eV": 0.33}, "shares_at_the_fermi_level_percent": {"Sn 5p": 45, "Pd 4d": 28, "Ga 4p": 13, "Sn 5s": 6, "Ga 4s": 3, "the rest": 6}, "states_at_the_fermi_level_per_eV_per_atom_of_its_element": {"Pd 4d": 0.19, "Ga 4s": 0.065, "Ga 4p": 0.26, "Sn 5s": 0.059, "Sn 5p": 0.46}}, "structure": {"cell": {"a": 11.612, "b": 6.94, "c": 5.596}, "sites": [["Pd", "4a", 0, 0, 0], ["Pd", "8e", 0.3576, 0, 0], ["Ga", "4c", 0, 0.3068, 0.25], ["Sn", "8g", 0.1773, 0.8368, 0.25]], "relaxed_in": "r²SCAN", "starting_structure": "a calculated one from the Alexandria database"}, "ground_state": {"method": "r²SCAN", "program": "our DFT code", "energy_above_hull_meV_per_atom": 53, "magnetic_order": "none"}, "notes_on_the_results": {"notes": ["Within 1.5 eV of the Fermi level the density of states, per eV and atom and averaged over about 0.1 eV, is highest (0.49) at +0.45 eV. Within 1.5 eV of the Fermi level it is lowest (0.26) at +1.10 eV."]}, "run_times": {"this_property": ["Our DFT code, r²SCAN single point with density of states (12 atoms, 252 k-points, 1,452-point k-mesh for the density of states): 64 s on 16 vCPUs (Intel Xeon)."]}}